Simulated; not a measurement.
{"formula": "La5Cu2Bi", "space_group": "I4/mcm", "property": "electric field gradients and quadrupole couplings", "method": {"name": "r²SCAN", "program": "dft", "known_error": "In our tests on 74 crystals, none a known magnet or with a U, 83 quadrupole couplings lay typically 10% from the measured ones, but small ones can be far off, and in four salts with nearly degenerate d orbitals Fe's Mössbauer splittings were mostly 1.6 to 3 times too large."}, "notes": ["The gradients are for atoms at rest. Vzz is the tensor's principal value of largest size. A coupling is the size of eQVzz/h, for the isotope's tabulated quadrupole moment Q (Stone, IAEA, INDC(NDS)-0833, 2021, and for Bi arXiv:2503.19488). A site's number counts its element's sites in the structure's order. The gradients are calculated with harder PAW data than usual, which can change the gradients at elements other than Bi by about a tenth.", "Spin–orbit coupling is left out, which can move the gradients at and beside Bi. In our tests it moved some heavy elements' by next to nothing, and Bi's in Bi₂Se₃ by over half.", "The gradients are those of the magnetic state, whose order, uneven filling of the orbitals or slight distortion can give a site a gradient or an asymmetry that the structure's symmetry forbids. Where it makes a site's atoms differ, the largest is given. An NQR line leaves out the hyperfine field of that order, which would split it."], "caution": "Some of these results are doubtful; see the notes after them.", "values": {"sites": {"La1": {"Vzz_1e21_V_per_m2": -3.0, "asymmetry": 0.0, "isotope": "139La", "quadrupole_coupling_size_MHz": 14.9, "highest_NQR_line_MHz": 3.2}, "La2": {"Vzz_1e21_V_per_m2": 6.09, "asymmetry": 0.48, "isotope": "139La", "quadrupole_coupling_size_MHz": 30.3, "highest_NQR_line_MHz": 6.35}, "Cu": {"Vzz_1e21_V_per_m2": -2.06, "asymmetry": 0.69, "isotope": "63Cu", "quadrupole_coupling_size_MHz": 11.0, "highest_NQR_line_MHz": 5.92}, "Bi": {"Vzz_1e21_V_per_m2": -21.0, "asymmetry": 0.0, "Vzz_axis": "along c (towards a neighbouring La)", "isotope": "209Bi", "quadrupole_coupling_size_MHz": 214, "highest_NQR_line_MHz": 35.7}}}, "structure": {"cell": {"a": 8.448, "c": 13.476}, "sites": [["La", "4c", 0, 0, 0], ["La", "16l", 0.1503, 0.6503, 0.1394], ["Cu", "8h", 0.3607, 0.8607, 0], ["Bi", "4a", 0, 0, 0.25]], "relaxed_in": "r²SCAN", "starting_structure": "a calculated one from the Alexandria database"}, "ground_state": {"method": "r²SCAN", "program": "dft", "energy_above_hull_meV_per_atom": 42, "magnetic_order": "ferromagnetic"}, "notes_on_the_results": {"notes": ["By Löwdin's projections, Bi's p orbital along the axis of Vzz holds 1.28 electrons, and the two across it 1.24 each on average. These counts move charge from anions to cations, so they compare only between sites with like neighbours, and to about 0.03 electron. In our tests an imbalance of under 0.2 electron followed the gradient poorly.", "At La1, La2 and Cu, a coarser mesh of k-points may change the gradient by up to a quarter, or by 0.04 × 10²¹ V/m² where it is small.", "The remaining notes are on the crystal's structure and ground state.", "DFT often gives a metal weak moments that the real one lacks, so this one's may not be real."]}, "run_times": {"this_property": ["r²SCAN single point with electric field gradients, 2 runs (16 atoms, spin-polarised, 800 eV cutoff): 2.7 min (200 k-points) and 3.7 min (432 k-points) on 16 vCPUs (AMD EPYC).", "r²SCAN single point (16 atoms, 200 k-points, spin-polarised): 89 s on 16 vCPUs (AMD EPYC).", "Together these used 2.1 vCPU-hours."]}}